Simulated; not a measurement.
{"formula": "MoAlB", "space_group": "Cmcm", "property": "plasma frequency and Fermi velocity", "method": {"name": "r²SCAN", "program": "The DFT code and BoltzTraP2 26.3.1", "known_error": "In our tests on 28 metals, its plasma frequencies missed the measured ones by 13% in the median and were mostly too high, most of all in the magnets Fe and FeSn, at 1.7 and 2.6 times the measured."}, "notes": ["BoltzTraP2 interpolated the bands from 1243 irreducible k-points. The sums over the Fermi surface are at 300 K, without spin–orbit coupling. The plasma frequency is Drude's, unscreened. All electrons are taken to have one mean free path λ, which isn't calculated. Correlations that make electrons heavier are left out."], "caution": "Some of these results are doubtful; see the notes after them.", "values": {"plasma_frequency_eV": 3.06, "rms_fermi_velocity_1e5_m_per_s": 4.33, "resistivity_times_mean_free_path_1e-16_ohm_m2": 24.8, "lowest_plasma_frequency_eV": 1.76, "highest_plasma_frequency_eV": 4.04, "resistivity_times_mean_free_path_along_best_axis_1e-16_ohm_m2": 14.5, "resistivity_times_mean_free_path_along_worst_axis_1e-16_ohm_m2": 65.5}, "structure": {"cell": {"a": 3.204, "b": 13.965, "c": 3.098}, "sites": [["Mo", "4c", 0, 0.0893, 0.25], ["Al", "4c", 0, 0.3013, 0.25], ["B", "4c", 0, 0.4664, 0.25]], "relaxed_in": "r²SCAN", "starting_structure": "a measured one from the Crystallography Open Database"}, "ground_state": {"method": "r²SCAN", "program": "dft", "energy_above_hull_meV_per_atom": 0, "magnetic_order": "none"}, "notes_on_the_results": {"notes": ["The plasma frequency is 4.04 eV along a, 2.93 along c and 1.76 along b, with a root mean square of 3.06.", "The resistivity times λ is 14.5 × 10⁻¹⁶ Ω m² along a, 27.0 along c and 65.5 along b, with a harmonic mean of 24.8.", "These figures aren't quite converged: between the two densest k-meshes that were used, the lowest, the middle and the highest plasma frequency differ by 0.10, 0.10 and 0.17 eV, and their root mean square by 4%.", "A check of the slopes at some points suggests that the interpolation makes the plasma frequency about 3% too low."]}, "run_times": {"this_property": ["r²SCAN single point with band energies, 4 runs (6 atoms, 630 k-points): from 7 s to 15 s (both of those: bands at 320 k-points) on 4 vCPUs, summing to 46 s.", "r²SCAN single point with band energies (6 atoms, 630 k-points, bands at 1,243 k-points): 9 s on 16 vCPUs (Intel Xeon).", "BoltzTraP2, band interpolation and Boltzmann transport, 3 runs (6 atoms, 5 bands): from 4 s (194 irreducible k-points) to 8 s (1,243 irreducible k-points) on 4 vCPUs (AMD EPYC), summing to 16 s.", "Together these used 6.5 vCPU-minutes."]}}